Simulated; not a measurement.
{"formula": "CsNa2CuO2", "space_group": "Pnnm", "property": "spin–orbit splittings at the band edges", "method": {"name": "r²SCAN with spin–orbit coupling", "program": "dft", "known_error": "In our tests on 11 semiconductors with no atom heavier than tellurium, r²SCAN's split-off energies were typically 5% under the measured ones (in Carrier and Wei, arXiv:cond-mat/0403409), while its gaps are usually too narrow, and its spin splittings have had only one test against measurement (Sakano et al., arXiv:1205.3005)."}, "notes": ["The bands, and so the gap, were made self-consistent with spin–orbit coupling, with no atom moved.", "The crystal has an inversion, which with time reversal keeps every level twofold, so no band's spins are split.", "Coordinates of k are in the reciprocal axes of the conventional cell.", "The remaining notes are on the crystal's structure and ground state.", "r²SCAN binds monovalent Cu in oxides too weakly against divalent Cu and the metal, by about 0.1 eV for each Cu atom in our test against measurement. So it makes Cu₂O unstable against CuO and Cu, though the real one is stable.", "r²SCAN puts Cu's and Ag's filled d levels too high, so such a compound's gap is typically 0.8 to 1.5 eV too narrow, and can close."], "structure": {"cell": {"a": 5.672, "b": 9.599, "c": 4.154}, "sites": [["Cs", "2a", 0, 0, 0], ["Na", "4g", 0.49, 0.219, 0], ["Cu", "2c", 0, 0.5, 0], ["O", "4g", 0.1648, 0.6596, 0]], "relaxed_in": "r²SCAN", "starting_structure": "a calculated one from the Alexandria database"}, "values": {"r²SCAN_gap_without_the_coupling_eV": 2.12, "r²SCAN_gap_with_the_coupling_eV": 2.11, "valence_top_at": "zone-boundary point k = (0, 0.5, 0.5)", "conduction_bottom_at": "Γ", "valence_spin_splitting_meV": 0, "valence_spin_splitting_coefficient_α_eV_Å": 0, "conduction_spin_splitting_meV": 0, "conduction_spin_splitting_coefficient_α_eV_Å": 0}, "ground_state": {"method": "r²SCAN", "program": "dft", "energy_above_hull_meV_per_atom": 3, "magnetic_order": "none"}, "notes_on_the_results": {"notes": ["Without the coupling, neither edge is a threefold level that lies clear of the other bands, so no split-off energy is given."]}, "run_times": {"this_property": ["r²SCAN+SOC single point with band energies (12 atoms, 40 k-points, with a search for the band edges over many further k-points): 19 s on 16 vCPUs (Intel Xeon)."]}}